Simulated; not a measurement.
{"formula": "Ca2MnWO6", "space_group": "R3", "property": "lattice thermal conductivity", "of": {"temperature_K": 300}, "method": {"name": "the phonons' Boltzmann equation with three-phonon, four-phonon and isotope scattering but none by spins, and wave-like tunnelling between branches, on forces from r²SCAN+U", "program": "The DFT code, phono3py 4.13 and FourPhonon 1.3, with our own scripts for the force constants", "known_error": "In our test of r²SCAN near 300 K on 44 crystals that are bonded in three dimensions, it lay typically 13% above single crystals' measured values and 50% above polycrystals', and one in ten was off by a factor of 2. None of those was a metal or a magnet, or held hydrogen."}, "notes": ["The crystal is taken as perfectly ordered, and any mixing of its elements on one kind of site, as in a solid solution, would usually lower the conductivity, and greatly if their masses differ widely.", "The conductivity is a mean over directions, for the perfect lattice as it is at 0 K, whether or not that survives to this temperature.", "The force constants were fitted to the forces in 70 randomly displaced supercells, with Born charges found by perturbation theory with PBEsol+U, on the crystal as relaxed in that, with a U of 3.9 eV on Mn and 6.2 eV on W.", "The strongest bonds set the cubic forces' share, which says little of a loosely held atom.", "The carriers' medians are weighted by the heat that each mode carries, and that of the free path needn't be the product of the other two. These medians follow whichever modes still carry the heat, so more scattering can raise them.", "Branches are counted from the lowest at each wavevector.", "The phonons' mesh has 729 wavevectors, and a listed mode's share of the heat is that of all its equivalent wavevectors together. The modes nearest Γ also stand for the longer waves that the mesh misses, so their shares, and those of the lowest frequencies, depend on the mesh.", "Tunnelling between branches is in the conductivity, and is left out of the shares of the heat and of the medians.", "An element's sites are numbered in the order in which the structure lists them.", "The heat capacity and the diffusivity too are the vibrations' alone.", "Wavevectors q are in the reciprocal axes of the conventional cell.", "The values leave out spin–orbit coupling.", "The remaining notes are on the crystal's structure and ground state.", "In our tests on oxides of divalent Mn or Ni, the gap in r²SCAN with a U was mostly too narrow, by up to 1.8 eV.", "With spin–orbit coupling a gap in r²SCAN+U is usually too narrow, so it needn't be nearer the real one than the gap without.", "r²SCAN+U can choose the wrong magnetic order, or give one to a crystal that really has none."], "caution": "The crystal's structure or ground state is in some doubt; see the notes after the results.", "structure": {"cell": {"a": 5.558, "c": 13.85}, "sites": [["Ca", "3a", 0, 0, 0], ["Ca", "3a", 0, 0, 0.4999], ["Mn", "3a", 0, 0, 0.2327], ["W", "3a", 0, 0, 0.7256], ["O", "9b", 0.0129, 0.418, 0.4625], ["O", "9b", 0.0888, 0.7211, 0.3035]], "relaxed_in": "r²SCAN+U (U = 1.7 eV on Mn and 3 eV on W)", "starting_structure": "a calculated one from the Materials Project"}, "values": {"conductivity_W_per_m_K": 3.8, "conductivity_by_axis_W_per_m_K": {"a": 4.0, "b": 4.0, "c": 3.3}, "isotopically_pure_conductivity_W_per_m_K": 3.8, "conductivity_in_100_nm_grains_W_per_m_K": 2.8, "conductivity_by_axis_within_one_100_nm_grain_W_per_m_K": {"a": 3.0, "b": 3.0, "c": 2.4}, "frequency_below_which_heat_is_carried_in_100_nm_grains_cm-1": {"50%": 69, "90%": 205}, "percent_of_heat_by_the_lowest_three_branches_in_100_nm_grains": 75, "lattice_thermal_diffusivity_mm2_per_s": 1.4, "isochoric_heat_capacity_MJ_per_m3_K": 2.65, "heat_carriers": {"median_free_path_nm": 27, "median_speed_km_per_s": 3.0, "median_lifetime_ps": 8.5, "percent_of_heat_capacity_that_carries_half_the_heat": 0.56}, "frequency_below_which_heat_is_carried_cm-1": {"50%": 60, "90%": 179}, "percent_of_heat_by_frequency_cm-1": {"0 to 50": 34, "50 to 100": 46, "100 to 150": 7, "150 to 200": 6, "200 to 250": 3, "250 to 300": 1, "over 300": 4}, "percent_of_heat_by_branch": {"1": 21, "2": 31, "3": 31, "4": 2, "5": 2, "6": 2, "7 to 30": 12}, "modes_that_carry_the_most_heat": [{"branch": 3, "at": "q = (1/9, 0, 0)", "equivalent_wavevectors": 6, "frequency_cm-1": 51, "speed_km_per_s": 6.3, "lifetime_ps": 18, "percent_of_heat": 10.1}, {"branch": 2, "at": "q = (1/9, 0, 0)", "equivalent_wavevectors": 6, "frequency_cm-1": 26, "speed_km_per_s": 3.3, "lifetime_ps": 34, "percent_of_heat": 5.3}, {"branch": 3, "at": "q = (0, 0, 1/3)", "equivalent_wavevectors": 2, "frequency_cm-1": 44, "speed_km_per_s": 5.2, "lifetime_ps": 29, "percent_of_heat": 4.5}, {"branch": 1, "at": "q = (1/9, 0, 0)", "equivalent_wavevectors": 6, "frequency_cm-1": 23, "speed_km_per_s": 3.1, "lifetime_ps": 30, "percent_of_heat": 4.1}, {"branch": 3, "at": "q = (1/9, 0, 1/3)", "equivalent_wavevectors": 6, "frequency_cm-1": 65, "speed_km_per_s": 5.4, "lifetime_ps": 8.8, "percent_of_heat": 3.4}, {"branch": 3, "at": "q = (0, 1/9, 1/3)", "equivalent_wavevectors": 6, "frequency_cm-1": 64, "speed_km_per_s": 5.4, "lifetime_ps": 8.5, "percent_of_heat": 3.3}, {"branch": 2, "at": "q = (0, 1/9, 1/3)", "equivalent_wavevectors": 6, "frequency_cm-1": 37, "speed_km_per_s": 3.2, "lifetime_ps": 24, "percent_of_heat": 3.2}, {"branch": 2, "at": "q = (1/9, 0, 1/3)", "equivalent_wavevectors": 6, "frequency_cm-1": 36, "speed_km_per_s": 3.0, "lifetime_ps": 24, "percent_of_heat": 2.9}], "heat_capacity_weighted_anharmonic_linewidth_percent_of_frequency": 3.3, "cubic_forces_at_classical_thermal_displacements_percent_of_harmonic": 16, "four_phonon_percent_of_heat_carrying_phonons_scattering": 5, "tunnelling_percent_of_conductivity": 11}, "ground_state": {"method": "r²SCAN+U", "program": "dft", "energy_above_hull_meV_per_atom": 25, "magnetic_order": "antiferromagnetic"}, "notes_on_the_results": {"notes": ["The forces are those of the antiferromagnetic state that was calculated, at 0 K. Its spins then have less symmetry than the crystal, so the fit averages the force constants over their domains, and misses the harmonic forces by 0.6%. Heat that the spins carry is left out, and so is their scattering of phonons. That scattering would lower the lattice's part, above all where the spins are disordered. In our test at 300 K, MnF₂, MnO and MnTe, and NiO and Fe₂O₃ with a U, came out at 0.7 to 1.4 times their measured conductivities, but Cr₂O₃ at 3.4 times.", "The conductivity would be 5% higher without four-phonon scattering, and unchanged in the relaxation-time approximation.", "Our own correction for the longest sound waves, which phono3py's mesh samples poorly, gives 16% of the conductivity.", "The grains' walls are taken to scatter every phonon. The conductivity in grains includes 0.43 W/(m K) of tunnelling, which was calculated again with the walls' scattering added to the modes' widths. The values by axis within one grain include tunnelling.", "Tunnelling isn't calculated again for the mean values without four-phonon scattering and with one isotope of each element, but is held at 0.43 W/(m K).", "By the fitted force constants, the lowest optical mode at Γ is 148 cm⁻¹, moving the atoms mostly along c, with 71% of its kinetic energy on Ca (71% on Ca1) and 13% on W; and the lowest mode of the waves that double the cell, at q = (1/2, 0, 1/2), is 76 cm⁻¹, with 54% of its kinetic energy on W, 26% on O (14% on O2 and 12% on O1) and 19% on Ca (14% on Ca2). A mode can be low because its atoms are heavy, so these shares needn't show which atom is held most loosely.", "A separate calculation of its harmonic spectrum, by frozen waves, found no imaginary mode at its own wavevectors.", "The remaining notes are on the crystal's structure and ground state.", "The crystal lies 25 meV per atom above another structure of this formula, one from the Materials Project in space group P2_1/c."]}, "run_times": {"this_property": ["Drawing of randomly displaced supercells: 2 s on 4 vCPUs (AMD EPYC).", "r²SCAN+U single point, 74 runs (spin-polarised): from 8 s (60 atoms, 6 k-points) to 1.9 min (100 atoms, 6 k-points) on 16 vCPUs, summing to 39 min.", "PBEsol+U single point (20 atoms, 32 k-points, spin-polarised): 25 s on 4 vCPUs (Intel Xeon).", "PBEsol+U single point (20 atoms, 168 k-points, spin-polarised): 16 s on 16 vCPUs (AMD EPYC).", "PBEsol+U relaxation (20 atoms, 32 k-points, spin-polarised, 6 steps): 28 s on 16 vCPUs (Intel Xeon).", "PBEsol+U single point with band energies, 3 runs (20 atoms, 168 k-points, spin-polarised): from 22 s (bands at 30 k-points) to 37 s (bands at 155 k-points) on 16 vCPUs (AMD EPYC), summing to 87 s.", "PBEsol+U DFPT permittivity and Born charges with their ground state (20 atoms, 75 k-points, further k-points of its own for the field's response, spin-polarised): 2.9 min on 16 vCPUs (Intel Xeon).", "phono3py and FourPhonon, phonon Boltzmann transport with three-phonon scattering and randomly sampled four-phonon processes, after a fit of force constants to given forces (10 atoms, 729 three-phonon q-points): 3.6 min on 16 vCPUs (AMD EPYC).", "Together these used 13 vCPU-hours."]}}